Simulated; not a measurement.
{"formula": "Ti2Ni5Ir", "space_group": "Pbam", "property": "Bader charges", "method": {"name": "r²SCAN, with Bader's analysis of the density", "program": "our DFT code", "known_error": "In our tests on over 100 crystals, our DFT code's and VASP's mean charges of an element differed by 0.01 e in the median, and by about 0.3 e at most, in perchlorates, where our DFT code's match a calculation with all the electrons."}, "notes": ["A Bader charge is not an oxidation state: in a salt it's usually smaller, and in an alloy it also counts how the atoms share the space.", "Our own script averages the atoms' charges, and gives any maximum of the density on a bond between two like atoms of a non-metal or metalloid to those atoms.", "Electrons between the atoms, as in an electride, count as an atom's unless the density has a maximum there.", "The values leave out spin–orbit coupling."], "caution": "The crystal's structure or ground state is in some doubt; see the notes after the results.", "structure": {"cell": {"a": 5.153, "b": 10.286, "c": 3.604}, "sites": [["Ti", "4g", 0.2499, 0.3734, 0], ["Ni", "2b", 0, 0, 0.5], ["Ni", "4g", 0.2412, 0.1286, 0], ["Ni", "4h", 0.0077, 0.752, 0.5], ["Ir", "2d", 0, 0.5, 0.5]], "relaxed_in": "r²SCAN", "starting_structure": "a calculated one from the Alexandria database"}, "values": {"mean_charges_e": {"Ti": 1.5, "Ni": -0.38, "Ir": -1.11}, "mean_basin_volumes_Å3": {"Ti": 8.7, "Ni": 12.0, "Ir": 17.9}}, "ground_state": {"method": "r²SCAN", "program": "our DFT code", "energy_above_hull_meV_per_atom": 6, "magnetic_order": "ferromagnetic", "kind_of_order_is_decided_in_this_method": false}, "notes_on_the_results": {"notes": ["The remaining notes are on the crystal's structure and ground state.", "The magnetic order is undecided, since no order with opposed spins was tried. DFT often gives a metal weak moments that the real one lacks, so this one's may not be real."]}, "run_times": {"this_property": ["Our DFT code, r²SCAN single point with Bader charges (16 atoms, 448 k-points, spin-polarised): 2.1 min on 16 vCPUs (AMD EPYC)."]}}